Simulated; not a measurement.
{"formula": "CaFe2(SeO3)4", "space_group": "P1", "property": "Bader charges", "method": {"name": "r²SCAN+U (U = 2.5 eV on Fe), with Bader's analysis of the density", "program": "our DFT code", "known_error": "In our tests on over 100 crystals, our DFT code's and VASP's mean charges of an element differed by 0.01 e in the median, and by about 0.3 e at most, in perchlorates, where our DFT code's match a calculation with all the electrons."}, "notes": ["Sites are numbered by element in the order of the structure's list, and are given only where an element's atoms differ by 0.05 e or more.", "A Bader charge is not an oxidation state: in a salt it's usually smaller, and in an alloy it also counts how the atoms share the space.", "Our own script averages the atoms' charges, and gives any maximum of the density on a bond between two like atoms of a non-metal or metalloid to those atoms.", "The remaining notes are on the crystal's structure and ground state.", "In our tests on oxides, the gap in r²SCAN with a U missed measured ones by 0.5 eV on average, and was about as often too wide as too narrow.", "r²SCAN+U can choose the wrong magnetic order, or give one to a crystal that really has none."], "structure": {"cell": {"a": 5.213, "b": 6.705, "c": 7.518, "alpha": 93.88, "beta": 92.56, "gamma": 96.55}, "sites": [["Ca", "1a", -0.0124, -0.0005, 0.0009], ["Fe", "1a", 0.1003, 0.9895, 0.4758], ["Fe", "1a", 0.5905, 0.4881, 0.9711], ["Se", "1a", 0.0781, 0.4379, 0.7191], ["Se", "1a", 0.1125, 0.5389, 0.2294], ["Se", "1a", 0.5899, 0.7921, 0.6473], ["Se", "1a", 0.6021, 0.1822, 0.2952], ["O", "1a", 0.0913, 0.6977, 0.4108], ["O", "1a", 0.1013, 0.2808, 0.5359], ["O", "1a", 0.2294, 0.3231, 0.888], ["O", "1a", 0.2975, 0.0606, 0.2493], ["O", "1a", 0.4257, 0.992, 0.621], ["O", "1a", 0.4315, 0.5866, 0.1888], ["O", "1a", 0.5329, 0.7515, 0.8661], ["O", "1a", 0.6799, 0.2347, 0.0812], ["O", "1a", 0.7587, 0.3866, 0.7574], ["O", "1a", 0.7855, 0.9879, 0.3039], ["O", "1a", 0.8975, 0.9163, 0.6898], ["O", "1a", 0.9526, 0.6508, 0.0624]], "relaxed_in": "r²SCAN+U (U = 2.5 eV on Fe)", "starting_structure": "a guess, made by putting other elements into another crystal's structure, and relaxing or resizing it with learned potentials"}, "values": {"mean_charges_e": {"Ca": 1.69, "Fe": 1.99, "Se": 2.08, "O": -1.17}, "charges_of_unlike_sites_e": {"O1": -1.16, "O2": -1.16, "O3": -1.18, "O4": -1.19, "O5": -1.13, "O6": -1.13, "O7": -1.17, "O8": -1.19, "O9": -1.14, "O10": -1.17, "O11": -1.19, "O12": -1.19}, "mean_basin_volumes_Å3": {"Ca": 13.2, "Fe": 7.6, "Se": 14.5, "O": 14.5}}, "ground_state": {"method": "r²SCAN+U", "program": "our DFT code", "energy_above_hull_meV_per_atom": 4, "magnetic_order": "antiferromagnetic"}, "run_times": {"this_property": ["Our DFT code, r²SCAN+U single point with Bader charges (38 atoms, 84 k-points, spin-polarised): 2.1 min on 16 vCPUs (AMD EPYC)."]}}